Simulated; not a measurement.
{"formula": "AlSnS2", "space_group": "R-3m", "property": "electric field gradients and quadrupole couplings", "method": {"name": "r²SCAN", "program": "dft", "known_error": "In our tests on 74 crystals, 83 quadrupole couplings of various elements lay typically 10% from the measured ones, and within 25% four times in five, though small ones can be far off."}, "notes": ["The gradients are for atoms at rest. Vzz is the tensor's principal value of largest size. A coupling is the size of eQVzz/h, for the isotope's tabulated quadrupole moment Q (Stone, IAEA, INDC(NDS)-0833, 2021).", "Spin–orbit coupling is left out, which can move the gradients at and beside Sn. In our tests it moved some heavy elements' by next to nothing, and Bi's in Bi₂Se₃ by over half."], "caution": "Some of these results are doubtful; see the notes after them.", "values": {"sites": {"Al": {"Vzz_1e21_V_per_m2": 0.24, "asymmetry": 0.0, "Vzz_axis": "along c", "isotope": "27Al", "quadrupole_coupling_size_MHz": 0.834, "highest_NQR_line_MHz": 0.25}, "Sn": {"Vzz_1e21_V_per_m2": 4.16, "asymmetry": 0.0}, "S": {"Vzz_1e21_V_per_m2": 4.09, "asymmetry": 0.0, "isotope": "33S", "quadrupole_coupling_size_MHz": 6.87, "highest_NQR_line_MHz": 3.43}}}, "structure": {"cell": {"a": 3.472, "c": 24.304}, "sites": [["Al", "3a", 0, 0, 0], ["Sn", "3b", 0, 0, 0.5], ["S", "6c", 0, 0, 0.3871]], "relaxed_in": "r²SCAN", "starting_structure": "a calculated one from the Alexandria database"}, "ground_state": {"method": "r²SCAN", "program": "dft", "energy_above_hull_meV_per_atom": 81, "magnetic_order": "none"}, "notes_on_the_results": {"notes": ["By Löwdin's projections, Al's p orbital along the axis of Vzz holds 0.58 electrons, and the two across it 0.57 each on average. These counts move charge from anions to cations, so they compare only between sites with like neighbours, and to about 0.03 electron. In our tests an imbalance of under 0.2 electron followed the gradient poorly.", "At Sn and S, a coarser mesh of k-points may change the gradient by up to a quarter, or by 0.04 × 10²¹ V/m² where it is small."]}, "run_times": {"this_property": ["r²SCAN single point with electric field gradients, 2 runs (4 atoms): 6 s (6,125 k-points) and 14 s (16,000 k-points) on 16 vCPUs (AMD EPYC).", "r²SCAN single point (4 atoms, 2,700 k-points): 19 s on 4 vCPUs (AMD EPYC).", "Together these used 6.6 vCPU-minutes."]}}